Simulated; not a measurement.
{"formula": "Nb2As", "space_group": "Pmma", "property": "relaxed structure and formation energy", "method": {"name": "r²SCAN", "program": "dft", "known_error": "On compounds other than oxides and halides in our tests, it missed measured formation enthalpies by 0.06 eV per atom and volumes by 1.6% on average. Its competing phases and elements may have used any of our builds. Put on one zero, their energies agreed within 0.13 meV per atom in nine of ten, but about one magnetic run in fifty ended in another state."}, "notes": ["A learned potential took the relaxation's first steps, and DFT finished it. No distortion of lower symmetry was looked for, except any that an order of spins or orbitals brings, so the crystal may be unstable against one.", "The hull is built from a list of measured and predicted phases of these elements, in the same method. Most of those were relaxed by a learned potential and then loosely by DFT, which in a few left the potential's cell as it was.", "In our tests the cohesive energies of 22 transition metals missed by 0.4 eV per atom on average, and a compound carries its elements' errors in proportion.", "The states at the Fermi level are averaged over about 0.1 eV.", "A label such as Nb1 counts that element's sites, in the structure's order.", "The formation energy is relative to bcc Nb and black As (not its usual form)."], "values": {"formation_energy_eV_per_atom": -0.635, "energy_above_hull_meV_per_atom": 5, "cohesive_energy_eV_per_atom": 5.88, "band_gap_eV": 0.0, "states_at_fermi_level_per_eV_per_atom": 0.43, "unenhanced_sommerfeld_coefficient_mJ_per_K2_per_mol_of_atoms": 1.01, "density_g_per_cm3": 8.41, "volume_Å3_per_atom": 17.15, "magnetic_order": "none", "dimensions_of_bonding": 3, "is_polar": false, "nearest_neighbours_Å": {"Nb–As": 2.55}, "neighbours": {"Nb1": "4 As (2 at 2.64 and 2 at 2.73 Å) and 10 Nb (4 at 2.85, 4 at 3.29 and 2 at 3.52 Å)", "Nb2": "4 As (2 at 2.59 and 2 at 2.83 Å) and 10 Nb (4 at 3.02, 4 at 3.09 and 2 at 3.52 Å)", "Nb3": "3 As (2 at 2.70 and 1 at 2.85 Å) and 11 Nb at 2.97 to 3.52 Å", "Nb4": "4 As at 2.73 Å and 12 Nb (6 at 3.06 to 3.07 and 6 at 3.52 to 3.58 Å)", "Nb5": "2 As at 2.70 Å and 11 Nb at 2.90 to 3.52 Å", "Nb6": "4 As (2 at 2.56 and 2 at 2.67 Å) and 10 Nb at 2.97 to 3.52 Å", "Nb7": "5 As (2 at 2.64, 2 at 2.67 and 1 at 3.02 Å) and 10 Nb at 2.97 to 3.52 Å", "Nb8": "5 As (2 at 2.67, 2 at 2.68 and 1 at 2.93 Å) and 11 Nb at 2.97 to 3.63 Å", "Nb9": "5 As (1 at 2.57, 2 at 2.62 and 2 at 2.68 Å) and 9 Nb (2 at 2.85 and 7 at 3.26 to 3.52 Å)", "Nb10": "4 As (2 at 2.69 and 2 at 2.70 Å) and 11 Nb at 3.03 to 3.52 Å", "Nb11": "5 As (1 at 2.55 and 4 at 2.60 Å) and 10 Nb at 2.97 to 3.52 Å", "Nb12": "3 As (2 at 2.59 and 1 at 2.72 Å) and 11 Nb at 2.90 to 3.52 Å", "As1, As3 and As5": "9 Nb at 2.56 to 3.02 Å", "As2": "8 Nb at 2.60 to 2.70 Å", "As4": "7 Nb at 2.55 to 2.68 Å"}, "lowest_mixture_of_other_formulas": [{"formula": "Nb7As4", "space_group": "C2/m", "share_of_atoms": 0.733, "formation_energy_eV_per_atom": -0.66, "structure_is_from": "the Materials Project"}, {"formula": "Nb3As", "space_group": "P4_2/n", "share_of_atoms": 0.267, "formation_energy_eV_per_atom": -0.508, "structure_is_from": "the Materials Project"}], "energy_above_that_mixture_meV_per_atom": -16}, "structure": {"cell": {"a": 18.525, "b": 3.519, "c": 14.21}, "sites": [["Nb", "2a", 0, 0, 0], ["Nb", "2d", 0, 0.5, 0.5], ["Nb", "2e", 0.25, 0, 0.1106], ["Nb", "2e", 0.25, 0, 0.6178], ["Nb", "2e", 0.25, 0, 0.8786], ["Nb", "2f", 0.25, 0.5, 0.4417], ["Nb", "4i", 0.0626, 0, 0.6587], ["Nb", "4i", 0.1212, 0, 0.4302], ["Nb", "4j", 0.0013, 0.5, 0.8426], ["Nb", "4j", 0.1502, 0.5, 0.9957], ["Nb", "4j", 0.164, 0.5, 0.2363], ["Nb", "4j", 0.1667, 0.5, 0.7579], ["As", "2e", 0.25, 0, 0.3111], ["As", "4i", 0.1048, 0, 0.1261], ["As", "4i", 0.1045, 0, 0.8643], ["As", "4j", 0.0455, 0.5, 0.3274], ["As", "4j", 0.1436, 0.5, 0.5687]], "relaxed_in": "r²SCAN", "before_relaxation": {"source": "a calculated one from the Materials Project", "space_group": "Pmma", "cell": {"a": 18.619, "b": 3.54, "c": 14.311}, "sites": [["Nb", "2a", 0, 0, 0], ["Nb", "2d", 0, 0.5, 0.5], ["Nb", "2e", 0.25, 0, 0.1123], ["Nb", "2e", 0.25, 0, 0.6197], ["Nb", "2e", 0.25, 0, 0.8802], ["Nb", "2f", 0.25, 0.5, 0.4449], ["Nb", "4i", 0.0633, 0, 0.6603], ["Nb", "4i", 0.1196, 0, 0.4318], ["Nb", "4j", 0.0015, 0.5, 0.8429], ["Nb", "4j", 0.1509, 0.5, 0.9969], ["Nb", "4j", 0.1645, 0.5, 0.2383], ["Nb", "4j", 0.1669, 0.5, 0.7594], ["As", "2e", 0.25, 0, 0.3148], ["As", "4i", 0.105, 0, 0.1278], ["As", "4i", 0.1048, 0, 0.8659], ["As", "4j", 0.0449, 0.5, 0.3272], ["As", "4j", 0.1432, 0.5, 0.5704]]}}, "notes_on_the_results": {"notes": ["Through its 2 to 5 As, each Nb shares a face with 0 to 1 Nb, edges with 0 to 11 Nb, and corners with 12 to 16 Nb (Nb–As–Nb 66 to 141°).", "The crystal lies 5 meV per atom above another structure of this formula, one built by analogy in space group Pnnm. That structure has a formation energy of −0.640 eV per atom and 17.3 Å³ per atom, and is listed with 36 atoms in its primitive cell. On its own mesh of k-points, that structure's gap is zero in r²SCAN.", "The relaxed crystal is itself among the listed phases, one from the Materials Project, and the Materials Project or the COD lists a sample in its space group.", "No lower state came from starting with parallel spins."]}, "run_times": {"relaxation_and_ground_state": ["The learned potential PET-MAD, first guess at the structure, which DFT may not use (54 atoms): 10 s on 4 vCPUs (Intel Xeon).", "r²SCAN single point, 5 runs (54 atoms): from 28 s (40 k-points, light settings) to 66 s (108 k-points) on 16 vCPUs (AMD EPYC), summing to 3.6 min.", "r²SCAN relaxation (54 atoms, 54 k-points, 7 steps): 71 s on 16 vCPUs (AMD EPYC).", "r²SCAN single point with band energies (54 atoms, 72 k-points, bands at 72 k-points): 2.0 min on 16 vCPUs (AMD EPYC).", "Together these used 1.8 vCPU-hours."]}}